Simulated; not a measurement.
{"material": "amorphous SiO₂/largely crystalline HfO₂ with an oxide layer of 50% Nd and 50% W", "family": "dipole layers between amorphous silica and largely crystalline hafnia", "design": {"dopant": "W", "codopant": "Nd", "share": 50}, "added_cations_1e14_per_cm2": {"Nd": 3.63, "W": 3.63}, "method": "Learned potentials made this structure. NEP89 quenched the two films, and PET-MAD relaxed them, and then, with every mass set to 25 u, melted the middle of the stack at 5000 K, held it at 3200 K for 4.5 ps, cooled it to 1400 K in 9 ps and then to 100 K, and relaxed it. r²SCAN in our DFT code at 500 eV (PAW, Γ point, dipole correction) then relaxed it for up to 12 steps, towards 0.12 eV/Å. Atoms tagged 0 stayed where the potentials put them, and those tagged 2 moved as one body. The undoped stacks' and crystalline oxides' values were calculated beforehand in our DFT code, with the same PAW files. A threshold shift is the vacuum step of a blank, which is the same stack with a layer of HfO₂, less this stack's. The learned potential is poor for open 4f shells, so it melted La in place of Nd, and only the DFT relaxation tells the two apart. There Nd is trivalent, with its 4f electrons held in the core, so their levels are left out of the gap.", "check_against_measurements": "This method missed its check: for six elements, differences between mean shifts were 0.32 V off, where 0.25 was allowed and predicting no change gives 0.44. That supports a large change's direction, and not its size. The other quantities are unchecked. No measured shift was compared for Nd. No measured shift was compared for W.", "limits": "There is no silicon channel, gate metal or fixed charge, and the layer was put at the interface by hand. The potentials have no explicit long-range electrostatics. PET-MAD's energies favour large dipoles more than r²SCAN's do, so it probably exaggerates differences between layers. The slab's free faces can set its gap. The melt's height is fixed by an assumed volume for each oxide, which the added thickness mostly repeats.", "note": "This is one small glass. Its step scatters from glass to glass by 0.6 to 1.2 V, depending on the layer, so only the mean of many is a prediction. A state's shares are as our DFT code divides it among the atoms, and another division would give other shares.", "caution": "Some of these results are doubtful; see the notes after them.", "zero_of_the_shifts": "The blank only adds HfO₂ to HfO₂, which should shift nothing, yet its vacuum step lies 0.26 ± 0.05 V from that of the stack with no layer, for an unknown cause. So the zero of these shifts is unsure by about that much, and those from the blank were mostly more negative than the measured ones.", "threshold_shift_of_all_cells_V": {"mean": -0.322, "standard_error": 0.081, "cells": 128, "mean_from_the_stack_with_no_layer": -0.058}, "r2SCAN": {"vacuum_step_hafnia_less_silica_eV": -0.656, "slab_gap_eV": 3.326, "highest_filled_state_shares": {"O": 0.93, "Si": 0.0, "Hf": 0.03, "W": 0.0, "Nd": 0.03}, "lowest_empty_state_shares": {"O": 0.39, "Si": 0.01, "Hf": 0.03, "W": 0.55, "Nd": 0.01}, "threshold_shift_V": -1.202, "largest_force_left_eV_per_angstrom": 0.118, "dopants": {"Nd": {"effective_coordination_number": 5.43, "oxygen_bond_angstrom": 2.365, "share_of_its_oxygens_on_Si": 0.32, "share_of_its_oxygens_on_Hf": 0.41}, "W": {"effective_coordination_number": 4.31, "oxygen_bond_angstrom": 1.819, "share_of_its_oxygens_on_Si": 0.16, "share_of_its_oxygens_on_Hf": 0.47}}, "Si_O_Si_bridges": 44, "oxygens_on_one_Si": 8, "O_O_bonds": 0}, "structure_from_the_learned_potentials": {"cell_angstrom": [10.5, 10.5, 30.0], "elements": "O O Si O Si O O O O O Si Si O O O O O O O Si O O Si O O O O O Si O O O O Si O Si O Si O O Si O O O Si O O O Si O Si Si Si Si Si O O O O O O O O O Si Si Si Si O Si O Si Hf O O O Hf Hf O O O O O O Hf Hf O O O O O O O O O O O O O O O Hf Hf O O Hf Hf O O Hf Hf O O O Hf O O Hf Hf Hf O Hf O O O O O Hf O O Hf Hf O Hf O O O O Hf Hf O O Hf Hf O W W O O Nd O O O O W O Nd O O O O O Nd O O O O O Nd W", "tags": "00010011011110000011101100110101000001010110010010111111110011111000000011221221212122212111122122222211211112222122112211212112221121111212111211111111111111111111111111", "positions_angstrom": [[3.497, 2.172, 6.225], [4.709, 10.22, 8.552], [0.591, 2.062, 8.587], [7.363, 2.502, 9.09], [2.102, 1.363, 6.235], [1.678, 7.81, 5.127], [0.872, 2.127, 10.191], [2.971, 3.361, 11.41], [9.574, 1.588, 8.243], [8.598, 0.433, 10.436], [6.796, 3.881, 9.604], [8.401, 5.588, 11.461], [5.468, 3.81, 10.51], [1.025, 2.388, 5.569], [9.637, 4.157, 6.318], [4.038, 8.484, 5.779], [7.383, 0.137, 8.194], [5.687, 0.768, 6.385], [4.815, 7.464, 10.844], [4.083, 4.434, 11.009], [9.489, 6.449, 10.541], [10.448, 8.305, 8.86], [4.637, 1.017, 9.534], [7.998, 4.377, 10.524], [1.365, 6.654, 7.507], [8.922, 6.267, 7.938], [8.033, 8.38, 9.717], [2.317, 7.769, 9.815], [2.509, 8.99, 5.885], [6.866, 9.62, 11.921], [2.26, 10.498, 5.36], [3.171, 1.05, 10.138], [4.19, 7.248, 8.156], [8.236, 1.189, 9.062], [9.948, 6.637, 5.592], [6.011, 10.142, 7.526], [7.526, 5.428, 5.898], [3.785, 7.008, 9.688], [5.747, 3.474, 6.3], [5.443, 7.374, 13.609], [4.978, 2.168, 6.839], [1.111, 5.556, 13.449], [0.521, 2.409, 14.506], [4.911, 2.234, 8.482], [9.001, 5.64, 6.446], [7.059, 6.448, 11.804], [5.216, 6.1, 6.26], [1.629, 1.094, 7.783], [2.221, 1.948, 11.082], [0.963, 3.523, 7.947], [5.476, 6.734, 12.182], [9.163, 7.329, 9.172], [5.904, 0.434, 12.242], [2.933, 10.485, 13.182], [8.231, 9.446, 10.998], [3.472, 5.433, 9.896], [4.515, 5.344, 12.308], [2.064, 1.175, 12.467], [6.573, 4.87, 8.352], [2.074, 9.091, 7.438], [6.511, 1.342, 13.427], [5.72, 1.076, 10.736], [9.714, 7.141, 14.115], [4.437, 10.415, 12.611], [10.08, 5.573, 13.996], [6.244, 4.941, 6.745], [4.938, 7.596, 6.787], [1.471, 7.997, 8.433], [6.199, 8.6, 7.06], [1.042, 6.544, 5.908], [1.518, 5.007, 5.625], [0.704, 3.779, 6.344], [6.347, 8.812, 20.789], [0.853, 7.876, 20.53], [6.292, 6.512, 23.058], [9.792, 3.989, 22.868], [6.202, 3.864, 20.655], [8.042, 5.397, 23.35], [8.037, 9.276, 24.804], [7.954, 10.472, 21.138], [6.292, 3.988, 22.866], [9.539, 10.014, 19.042], [2.791, 6.512, 23.06], [1.973, 9.783, 16.955], [4.541, 5.398, 23.35], [1.04, 0.15, 23.336], [8.045, 6.837, 24.87], [2.216, 9.108, 12.921], [9.791, 1.269, 23.05], [1.003, 10.315, 21.218], [6.929, 2.679, 16.02], [2.936, 7.802, 19.028], [4.405, 2.627, 20.781], [4.539, 9.277, 24.808], [4.541, 6.836, 24.873], [2.864, 5.194, 19.241], [6.288, 9.24, 22.854], [4.54, 4.023, 24.819], [9.792, 6.515, 23.048], [4.539, 1.581, 24.865], [9.792, 9.243, 22.852], [6.292, 7.987, 24.44], [5.528, 3.641, 17.225], [4.558, 10.376, 21.22], [2.791, 9.238, 22.854], [4.557, 6.51, 19.478], [9.698, 9.025, 20.793], [1.258, 2.79, 20.332], [9.218, 2.226, 19.876], [1.04, 5.397, 23.349], [9.792, 7.985, 24.435], [1.042, 4.024, 24.821], [1.041, 1.581, 24.867], [4.055, 2.52, 18.025], [2.791, 7.986, 24.441], [2.79, 1.264, 23.048], [6.206, 10.156, 19.233], [4.652, 1.068, 19.461], [9.791, 2.731, 24.448], [6.291, 2.73, 24.446], [8.099, 7.874, 20.891], [1.147, 6.299, 19.331], [8.04, 4.023, 24.822], [4.341, 8.016, 16.941], [2.789, 3.988, 22.865], [4.576, 0.23, 17.313], [4.644, 5.2, 21.187], [4.539, 0.148, 23.334], [1.036, 6.836, 24.87], [6.291, 1.264, 23.052], [7.979, 0.84, 19.196], [2.802, 3.88, 20.789], [8.041, 1.581, 24.868], [2.745, 9.158, 20.721], [1.113, 5.186, 21.26], [5.8, 4.837, 18.914], [7.998, 4.651, 21.136], [1.04, 9.276, 24.807], [9.885, 3.934, 20.651], [8.041, 0.151, 23.335], [4.509, 7.824, 21.02], [7.394, 8.018, 16.375], [6.091, 9.03, 17.325], [2.791, 2.73, 24.444], [9.959, 2.502, 17.237], [2.49, 8.115, 16.926], [3.46, 1.284, 16.303], [7.439, 0.385, 17.18], [2.872, 0.133, 19.363], [3.329, 5.431, 14.712], [4.322, 2.586, 15.481], [1.853, 1.883, 16.774], [1.803, 4.403, 16.171], [4.827, 5.133, 16.314], [0.352, 3.348, 15.928], [3.073, 0.339, 14.769], [0.788, 1.104, 18.821], [6.022, 10.028, 15.257], [8.639, 0.298, 14.743], [6.496, 2.304, 19.313], [9.11, 5.033, 12.768], [2.398, 7.52, 15.246], [7.663, 8.3, 14.241], [6.079, 7.702, 18.967], [10.092, 5.136, 19.132], [9.311, 8.902, 12.024], [9.692, 4.697, 15.307], [1.057, 7.096, 17.485], [0.746, 7.7, 12.291], [7.147, 0.955, 15.338]]}, "structure_after_r2SCAN": {"cell_angstrom": [10.5, 10.5, 30.0], "elements": "O O Si O Si O O O O O Si Si O O O O O O O Si O O Si O O O O O Si O O O O Si O Si O Si O O Si O O O Si O O O Si O Si Si Si Si Si O O O O O O O O O Si Si Si Si O Si O Si Hf O O O Hf Hf O O O O O O Hf Hf O O O O O O O O O O O O O O O Hf Hf O O Hf Hf O O Hf Hf O O O Hf O O Hf Hf Hf O Hf O O O O O Hf O O Hf Hf O Hf O O O O Hf Hf O O Hf Hf O W W O O Nd O O O O W O Nd O O O O O Nd O O O O O Nd W", "tags": "00010011011110000011101100110101000001010110010010111111110011111000000011221221212122212111122122222211211112222122112211212112221121111212111211111111111111111111111111", "positions_angstrom": [[3.497, 2.172, 6.225], [4.709, 10.22, 8.552], [0.591, 2.062, 8.587], [7.335, 2.479, 9.066], [2.102, 1.363, 6.235], [1.678, 7.81, 5.127], [0.868, 2.157, 10.188], [2.977, 3.404, 11.409], [9.574, 1.588, 8.243], [8.617, 0.418, 10.429], [6.804, 3.867, 9.589], [8.362, 5.552, 11.396], [5.505, 3.827, 10.543], [1.025, 2.388, 5.569], [9.637, 4.157, 6.318], [4.038, 8.484, 5.779], [7.383, 0.137, 8.194], [5.687, 0.768, 6.385], [4.778, 7.5, 10.837], [4.11, 4.461, 11.005], [9.508, 6.443, 10.578], [10.448, 8.305, 8.86], [4.63, 1.018, 9.523], [8.076, 4.349, 10.41], [1.365, 6.654, 7.507], [8.922, 6.267, 7.938], [8.052, 8.371, 9.731], [2.306, 7.752, 9.804], [2.509, 8.99, 5.885], [6.877, 9.618, 11.906], [2.26, 10.498, 5.36], [3.167, 1.091, 10.124], [4.19, 7.248, 8.156], [8.236, 1.189, 9.062], [9.948, 6.637, 5.592], [6.011, 10.142, 7.526], [7.526, 5.428, 5.898], [3.769, 7.019, 9.681], [5.747, 3.474, 6.3], [5.57, 7.457, 13.527], [4.978, 2.168, 6.839], [0.865, 5.34, 13.394], [0.205, 2.122, 14.333], [4.911, 2.234, 8.482], [9.001, 5.64, 6.446], [6.992, 6.387, 11.63], [5.216, 6.1, 6.26], [1.629, 1.094, 7.783], [2.222, 1.989, 11.067], [0.963, 3.523, 7.947], [5.472, 6.758, 12.143], [9.184, 7.319, 9.194], [5.883, 0.414, 12.184], [2.891, 10.438, 13.048], [8.26, 9.432, 11.01], [3.513, 5.43, 9.866], [4.47, 5.387, 12.321], [2.091, 1.243, 12.464], [6.573, 4.87, 8.352], [2.074, 9.091, 7.438], [6.454, 1.379, 13.334], [5.735, 1.071, 10.693], [9.536, 6.972, 14.176], [4.416, 10.396, 12.537], [9.848, 5.397, 13.986], [6.244, 4.941, 6.745], [4.938, 7.596, 6.787], [1.471, 7.997, 8.433], [6.199, 8.6, 7.06], [1.042, 6.544, 5.908], [1.518, 5.007, 5.625], [0.704, 3.779, 6.344], [5.994, 8.522, 20.513], [0.521, 7.581, 20.164], [5.957, 6.194, 22.791], [9.457, 3.671, 22.601], [5.881, 3.606, 20.446], [7.707, 5.078, 23.083], [7.702, 8.957, 24.537], [7.63, 10.146, 20.907], [5.957, 3.669, 22.599], [9.215, 9.726, 18.807], [2.456, 6.193, 22.792], [1.354, 9.384, 16.691], [4.206, 5.079, 23.083], [0.705, -0.169, 23.069], [7.71, 6.518, 24.603], [2.17, 9.123, 12.602], [9.456, 0.95, 22.783], [0.68, 10.006, 20.921], [6.643, 2.627, 15.867], [2.624, 7.536, 18.661], [4.051, 2.36, 20.534], [4.204, 8.958, 24.541], [4.206, 6.518, 24.606], [2.544, 4.915, 18.969], [5.954, 8.922, 22.587], [4.204, 3.704, 24.552], [9.456, 6.196, 22.781], [4.204, 1.263, 24.598], [9.457, 8.924, 22.585], [5.957, 7.668, 24.173], [5.22, 3.645, 16.974], [4.236, 10.088, 20.942], [2.456, 8.919, 22.587], [4.205, 6.234, 19.202], [9.357, 8.688, 20.524], [0.964, 2.508, 20.009], [8.965, 1.912, 19.679], [0.705, 5.079, 23.082], [9.457, 7.666, 24.168], [0.707, 3.705, 24.554], [0.706, 1.262, 24.6], [3.849, 2.415, 17.774], [2.456, 7.668, 24.174], [2.455, 0.945, 22.781], [5.894, 9.905, 18.99], [4.356, 0.825, 19.243], [9.456, 2.412, 24.181], [5.956, 2.411, 24.179], [7.737, 7.567, 20.574], [0.822, 5.989, 18.974], [7.705, 3.704, 24.555], [3.978, 8.089, 16.548], [2.454, 3.669, 22.598], [4.332, 0.161, 17.074], [4.297, 4.92, 20.931], [4.204, -0.171, 23.067], [0.701, 6.517, 24.603], [5.956, 0.946, 22.785], [7.686, 0.58, 19.028], [2.464, 3.615, 20.526], [7.706, 1.262, 24.601], [2.413, 8.871, 20.41], [0.773, 4.902, 20.977], [5.552, 4.62, 18.716], [7.692, 4.375, 20.884], [0.705, 8.957, 24.54], [9.58, 3.66, 20.378], [7.706, -0.168, 23.068], [4.141, 7.534, 20.747], [7.183, 7.936, 16.25], [5.772, 8.875, 17.072], [2.456, 2.411, 24.177], [9.678, 2.108, 17.04], [2.156, 7.858, 16.562], [3.264, 1.282, 16.12], [7.158, 0.286, 17.022], [2.577, -0.14, 19.069], [2.979, 5.02, 14.538], [3.965, 2.673, 15.22], [1.604, 1.57, 16.66], [1.559, 4.041, 15.991], [4.367, 5.193, 16.285], [0.072, 3.021, 15.781], [2.94, 0.2, 14.665], [0.459, 0.753, 18.633], [5.862, 9.991, 15.028], [8.494, 0.194, 14.675], [6.207, 2.009, 19.24], [8.878, 4.927, 12.756], [2.122, 7.282, 14.83], [7.638, 8.342, 14.16], [5.655, 7.482, 18.653], [9.79, 4.799, 18.806], [9.301, 8.856, 12.064], [9.464, 4.446, 15.24], [0.875, 6.62, 17.076], [0.659, 7.62, 12.578], [6.987, 0.895, 15.22]]}, "notes_on_the_results": {"known_limit": "Where our DFT code holds a lanthanide's 4f shell in the core, it uses pslibrary's PAW files with an added f projector. That projector was set by agreement with VASP, so a repeat in VASP isn't wholly independent. "}, "run_times": ["melt and quench of 2 cells with the learned potential PET-MAD, 64 runs (170 atoms): 2,180 to 5,684 s each on 4 vCPUs (AMD EPYC, Intel Xeon).", "r²SCAN relaxation in our DFT code, 128 runs (170 atoms): 143 to 1,262 s each on 16 vCPUs (AMD EPYC, Intel Xeon).", "HSE06 single point in our DFT code, 4 runs (170 atoms): 430 to 771 s each on 16 vCPUs (AMD EPYC, Intel Xeon)."]}